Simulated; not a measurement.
{"series": "Wet etching by water, with 3 further water molecules: Si(OH)–GeH₃, with SiH₃ or GeH₃ on the centre", "what_changes": "the number of GeH₃ groups on the centre", "about": "These values are gathered from the members' own records, and the series may have further members that aren't given here. A pair of members is compared in the methods that have both. The methods disagree on it if two put it in opposite orders, each by more than any stated margin, and it's otherwise too close to tell if one is within that margin. Signs are counted likewise. A percentage is null where the mean size is within the margin. Agreement between methods doesn't show that they're right.", "quantities": [{"quantity": "the free-energy barrier at 25 °C, in kJ/mol, as the largest rise from the separate reactants, their complex or an intermediate", "methods_and_checks": ["Each cluster is a free molecule, whose name gives the bond that breaks after a dash, or as atoms 1 and 2 of its SMILES, and one step's rate isn't a film's etch rate. The functionals' values are def2-TZVPD single points by PySCF 2.15.1, in SMD water unless another continuum is named, on B3LYP-D4's structures, which a learned potential proposed, and with B3LYP-D4's vibrations. Any CCSD(T) is Psi4 1.11's DLPNO, with MP2's correction to the basis limit and ωB97M-V's solvation. The separate reactants are the cluster alone, and the etchant with its waters, each at 1 mol/L but for water, which is pure. Every method's barrier is along the path whose top is the lowest found by ωB97M-V, though it may start from a minimum beside that path, and every method's highest free energy is on that same path, which needn't be the lowest by the other methods. These calculations missed their check against measurements. ωB97M-V's barriers are 13 kJ/mol (17%) off on average for molecules in water, and order 49 of 53 clearly different pairs rightly, but its differences are about as far off as the measured ones are large. Against films' etch rates it's 27 kJ/mol (30%) off for Si, Ge and their compounds, and 44 (54%) too low for metals' oxides. It orders only 24 of 35 clear pairs of films rightly, and wrongly makes nitride faster than silica in dilute HF, and Ge slower than Si in H₂O₂."], "members": [{"member": "Si(SiH₃)₂(OH)–GeH₃", "note": "Direct.", "ωB97M-V": 74.8, "PBE0-D3(BJ)": 73.4, "r²SCAN-D4": 65.7, "LC-ωPBE-D3(BJ)": 91.4, "ωB97M-V in C-PCM": 81.2}, {"member": "Si(GeH₃)(SiH₃)(OH)–GeH₃", "note": "Direct.", "ωB97M-V": 89.9, "PBE0-D3(BJ)": 83.7, "r²SCAN-D4": 77.3, "LC-ωPBE-D3(BJ)": 99.9, "ωB97M-V in C-PCM": 96.9}, {"member": "Si(GeH₃)₂(OH)–GeH₃", "note": "Associative. Its record lists a doubt.", "ωB97M-V": 94.1, "PBE0-D3(BJ)": 89.6, "r²SCAN-D4": 81.5, "LC-ωPBE-D3(BJ)": 100.5, "ωB97M-V in C-PCM": 96.0}], "agreement": {"margin": 4.0, "all methods": {"on_each_member's_sign": {"agree": 3, "disagree": 0}, "on_each_pair's_order": {"agree": 2, "disagree": 0, "too_close_to_tell": 1}}, "PBE0-D3(BJ) against ωB97M-V": {"on_each_member's_sign": {"agree": 3, "disagree": 0}, "on_each_pair's_order": {"agree": 3, "disagree": 0}, "mean_difference": -4.03, "mean_absolute_difference_as_percent_of_the_mean_size": 4.7, "mean_absolute_difference_in_changes_between_members_as_percent_of_their_mean_size": 24.9}, "r²SCAN-D4 against ωB97M-V": {"on_each_member's_sign": {"agree": 3, "disagree": 0}, "on_each_pair's_order": {"agree": 3, "disagree": 0}, "mean_difference": -11.4, "mean_absolute_difference_as_percent_of_the_mean_size": 13.3, "mean_absolute_difference_in_changes_between_members_as_percent_of_their_mean_size": 18.1}, "LC-ωPBE-D3(BJ) against ωB97M-V": {"on_each_member's_sign": {"agree": 3, "disagree": 0}, "on_each_pair's_order": {"agree": 2, "disagree": 0, "too_close_to_tell": 1}, "mean_difference": 11.0, "mean_absolute_difference_as_percent_of_the_mean_size": 12.8, "mean_absolute_difference_in_changes_between_members_as_percent_of_their_mean_size": 52.8}, "ωB97M-V in C-PCM against ωB97M-V": {"on_each_member's_sign": {"agree": 3, "disagree": 0}, "on_each_pair's_order": {"agree": 2, "disagree": 0, "too_close_to_tell": 1}, "mean_difference": 5.1, "mean_absolute_difference_as_percent_of_the_mean_size": 5.9, "mean_absolute_difference_in_changes_between_members_as_percent_of_their_mean_size": 26.4}}}, {"quantity": "the path's highest free energy above the separate reactants at 25 °C, in kJ/mol", "methods_and_checks": ["Each cluster is a free molecule, whose name gives the bond that breaks after a dash, or as atoms 1 and 2 of its SMILES, and one step's rate isn't a film's etch rate. The functionals' values are def2-TZVPD single points by PySCF 2.15.1, in SMD water unless another continuum is named, on B3LYP-D4's structures, which a learned potential proposed, and with B3LYP-D4's vibrations. Any CCSD(T) is Psi4 1.11's DLPNO, with MP2's correction to the basis limit and ωB97M-V's solvation. The separate reactants are the cluster alone, and the etchant with its waters, each at 1 mol/L but for water, which is pure. Every method's barrier is along the path whose top is the lowest found by ωB97M-V, though it may start from a minimum beside that path, and every method's highest free energy is on that same path, which needn't be the lowest by the other methods. These calculations missed their check against measurements. ωB97M-V's barriers are 13 kJ/mol (17%) off on average for molecules in water, and order 49 of 53 clearly different pairs rightly, but its differences are about as far off as the measured ones are large. Against films' etch rates it's 27 kJ/mol (30%) off for Si, Ge and their compounds, and 44 (54%) too low for metals' oxides. It orders only 24 of 35 clear pairs of films rightly, and wrongly makes nitride faster than silica in dilute HF, and Ge slower than Si in H₂O₂."], "members": [{"member": "Si(SiH₃)₂(OH)–GeH₃", "ωB97M-V": 74.8, "PBE0-D3(BJ)": 73.4, "r²SCAN-D4": 65.7, "LC-ωPBE-D3(BJ)": 91.4, "ωB97M-V in C-PCM": 81.2}, {"member": "Si(GeH₃)(SiH₃)(OH)–GeH₃", "ωB97M-V": 89.9, "PBE0-D3(BJ)": 83.7, "r²SCAN-D4": 77.3, "LC-ωPBE-D3(BJ)": 99.9, "ωB97M-V in C-PCM": 96.9}, {"member": "Si(GeH₃)₂(OH)–GeH₃", "ωB97M-V": 94.1, "PBE0-D3(BJ)": 89.6, "r²SCAN-D4": 81.5, "LC-ωPBE-D3(BJ)": 100.5, "ωB97M-V in C-PCM": 96.0}], "agreement": {"margin": 4.0, "all methods": {"on_each_member's_sign": {"agree": 3, "disagree": 0}, "on_each_pair's_order": {"agree": 2, "disagree": 0, "too_close_to_tell": 1}}, "PBE0-D3(BJ) against ωB97M-V": {"on_each_member's_sign": {"agree": 3, "disagree": 0}, "on_each_pair's_order": {"agree": 3, "disagree": 0}, "mean_difference": -4.03, "mean_absolute_difference_as_percent_of_the_mean_size": 4.7, "mean_absolute_difference_in_changes_between_members_as_percent_of_their_mean_size": 24.9}, "r²SCAN-D4 against ωB97M-V": {"on_each_member's_sign": {"agree": 3, "disagree": 0}, "on_each_pair's_order": {"agree": 3, "disagree": 0}, "mean_difference": -11.4, "mean_absolute_difference_as_percent_of_the_mean_size": 13.3, "mean_absolute_difference_in_changes_between_members_as_percent_of_their_mean_size": 18.1}, "LC-ωPBE-D3(BJ) against ωB97M-V": {"on_each_member's_sign": {"agree": 3, "disagree": 0}, "on_each_pair's_order": {"agree": 2, "disagree": 0, "too_close_to_tell": 1}, "mean_difference": 11.0, "mean_absolute_difference_as_percent_of_the_mean_size": 12.8, "mean_absolute_difference_in_changes_between_members_as_percent_of_their_mean_size": 52.8}, "ωB97M-V in C-PCM against ωB97M-V": {"on_each_member's_sign": {"agree": 3, "disagree": 0}, "on_each_pair's_order": {"agree": 2, "disagree": 0, "too_close_to_tell": 1}, "mean_difference": 5.1, "mean_absolute_difference_as_percent_of_the_mean_size": 5.9, "mean_absolute_difference_in_changes_between_members_as_percent_of_their_mean_size": 26.4}}}, {"quantity": "the free energy of the whole reaction with the neutral reagent, between separate molecules with no explicit water at 25 °C, in kJ/mol", "methods_and_checks": ["Each cluster is a free molecule, whose name gives the bond that breaks after a dash, or as atoms 1 and 2 of its SMILES, and one step's rate isn't a film's etch rate. The functionals' values are def2-TZVPD single points by PySCF 2.15.1, in SMD water unless another continuum is named, on B3LYP-D4's structures, which a learned potential proposed, and with B3LYP-D4's vibrations. Any CCSD(T) is Psi4 1.11's DLPNO, with MP2's correction to the basis limit and ωB97M-V's solvation. The separate reactants are the cluster alone, and the etchant with its waters, each at 1 mol/L but for water, which is pure.", "Against eight measured equilibria, ωB97M-V's net reactions are 28 kJ/mol (109%) too favourable for the four in which HF replaces a borate's OH, and 6 (47%) off on average for the rest."], "members": [{"member": "Si(SiH₃)₂(OH)–GeH₃", "ωB97M-V": -83.2, "PBE0-D3(BJ)": -65.1, "r²SCAN-D4": -77.9, "LC-ωPBE-D3(BJ)": -73.6, "CCSD(T)": -77.4, "ωB97M-V in C-PCM": -87.6}, {"member": "Si(GeH₃)(SiH₃)(OH)–GeH₃", "ωB97M-V": -85.2, "PBE0-D3(BJ)": -67.0, "r²SCAN-D4": -79.9, "LC-ωPBE-D3(BJ)": -75.6, "CCSD(T)": -79.4, "ωB97M-V in C-PCM": -89.2}, {"member": "Si(GeH₃)₂(OH)–GeH₃", "ωB97M-V": -86.4, "PBE0-D3(BJ)": -68.1, "r²SCAN-D4": -81.2, "LC-ωPBE-D3(BJ)": -76.7, "CCSD(T)": -80.2, "ωB97M-V in C-PCM": -90.4}], "agreement": {"margin": 4.0, "all methods": {"on_each_member's_sign": {"agree": 3, "disagree": 0}, "on_each_pair's_order": {"agree": 0, "disagree": 0, "too_close_to_tell": 3}}, "PBE0-D3(BJ) against ωB97M-V": {"on_each_member's_sign": {"agree": 3, "disagree": 0}, "on_each_pair's_order": {"agree": 0, "disagree": 0, "too_close_to_tell": 3}, "mean_difference": 18.2, "mean_absolute_difference_as_percent_of_the_mean_size": 21.4, "mean_absolute_difference_in_changes_between_members_as_percent_of_their_mean_size": null}, "r²SCAN-D4 against ωB97M-V": {"on_each_member's_sign": {"agree": 3, "disagree": 0}, "on_each_pair's_order": {"agree": 0, "disagree": 0, "too_close_to_tell": 3}, "mean_difference": 5.27, "mean_absolute_difference_as_percent_of_the_mean_size": 6.2, "mean_absolute_difference_in_changes_between_members_as_percent_of_their_mean_size": null}, "LC-ωPBE-D3(BJ) against ωB97M-V": {"on_each_member's_sign": {"agree": 3, "disagree": 0}, "on_each_pair's_order": {"agree": 0, "disagree": 0, "too_close_to_tell": 3}, "mean_difference": 9.63, "mean_absolute_difference_as_percent_of_the_mean_size": 11.3, "mean_absolute_difference_in_changes_between_members_as_percent_of_their_mean_size": null}, "CCSD(T) against ωB97M-V": {"on_each_member's_sign": {"agree": 3, "disagree": 0}, "on_each_pair's_order": {"agree": 0, "disagree": 0, "too_close_to_tell": 3}, "mean_difference": 5.93, "mean_absolute_difference_as_percent_of_the_mean_size": 7.0, "mean_absolute_difference_in_changes_between_members_as_percent_of_their_mean_size": null}, "ωB97M-V in C-PCM against ωB97M-V": {"on_each_member's_sign": {"agree": 3, "disagree": 0}, "on_each_pair's_order": {"agree": 0, "disagree": 0, "too_close_to_tell": 3}, "mean_difference": -4.13, "mean_absolute_difference_as_percent_of_the_mean_size": 4.9, "mean_absolute_difference_in_changes_between_members_as_percent_of_their_mean_size": null}}}]}